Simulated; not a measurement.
{"series": "The residual resistivity of metals with Re on sites of the host, about 25 for each 100 of all the crystal's sites", "what_changes": "the host", "about": "These values are gathered from the members' own records, and the series may have further members that aren't given here. A pair of members is compared in the methods that have both. The methods disagree on it if two put it in opposite orders, each by more than any stated margin, and it's otherwise too close to tell if one is within that margin. Signs are counted likewise. A percentage is null where the mean size is within the margin. Agreement between methods doesn't show that they're right.", "quantities": [{"quantity": "the residual resistivity, in µΩ·cm", "methods_and_checks": ["The Kubo–Greenwood formula on plane-wave DFT in VASP, with our own extrapolation from an added scattering rate η to none, in three random supercells of about 200 sites, with their atoms at rest after relaxations by a learned potential and then PBEsol. The cells' scatter leaves a value unsure by several per cent or more, in all the methods alike, so close members' order is unsure. We didn't calculate whether a crystal would hold so much disorder. We compared about 680 of our results with about 3 defects for each 100 sites, in PBEsol, with the dilute limit by another method and program, which they needn't match exactly. In hosts with ample carriers, about 530 defects with no spin gave a median of 0.99 times that limit, with four fifths between 0.78 and 1.22 times, and all between 0.3 and 2.5. Another 70 weak scatterers, whose limit is under 5 µΩ·cm, gave 0.8 to 2.3 times, and 34 that were run with spin 0.2 to 1.9. In semimetals and other hosts with few carriers, 46 gave 0.1 to 3.3 times. That leaves out the cases that we call unresolved and ten whose guests lay in another place, and no larger amount was compared. The functionals share these errors, so their spread is no bound on them. This method narrowly passed its lab check on crystals. r²SCAN (or PBEsol, for three with moments) was off by a factor of 1.32 on average, where our limit for passing is 1.35, against the measured residual resistivities of 21 crystals with 2 to 26% of vacancies or solutes. It gave 0.6 to 1.3 times the measured value, but 3.5 times for one nitride whose perfect crystal is unstable. It put in the right order all ten pairs that differ only in amount, and whose measured values differ by over 20%. None had interstitials or exchanged atoms, and none was of NiAl, TiN, Ru, Mo, Rh or Ir."], "members": [{"member": "Mo (bcc), with 25.0 for each 100 of all its sites", "note": "Spin–orbit coupling, which these values lack, raised the resistivity of a lone defect of their sort by 27% in our other runs.", "r²SCAN": 5.4, "PBEsol": 5.3, "LDA": 5.2}, {"member": "Ru (hcp), with 25.0 for each 100 of all its sites", "r²SCAN": 13.3, "PBEsol": 12.8, "LDA": 12.7}, {"member": "W (bcc), with 25.0 for each 100 of all its sites", "note": "Spin–orbit coupling, which these values lack, raised the resistivity of a lone defect of their sort by 20% in our other runs.", "r²SCAN": 13.6, "PBEsol": 12.7, "LDA": 11.5}], "agreement": {"margin": 2.0, "all methods": {"on_each_member's_sign": {"agree": 3, "disagree": 0}, "on_each_pair's_order": {"agree": 2, "disagree": 0, "too_close_to_tell": 1}}, "PBEsol against r²SCAN": {"on_each_member's_sign": {"agree": 3, "disagree": 0}, "on_each_pair's_order": {"agree": 2, "disagree": 0, "too_close_to_tell": 1}, "mean_difference": -0.5, "mean_absolute_difference_as_percent_of_the_mean_size": 4.6, "mean_absolute_difference_in_changes_between_members_as_percent_of_their_mean_size": 9.8}, "LDA against r²SCAN": {"on_each_member's_sign": {"agree": 3, "disagree": 0}, "on_each_pair's_order": {"agree": 2, "disagree": 0, "too_close_to_tell": 1}, "mean_difference": -0.967, "mean_absolute_difference_as_percent_of_the_mean_size": 9.0, "mean_absolute_difference_in_changes_between_members_as_percent_of_their_mean_size": 23.2}}}]}